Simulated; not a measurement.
{"formula": "Ca3Ag6Ga5", "space_group": "Pmmn", "property": "Bader charges", "method": {"name": "r²SCAN, with Bader's analysis of the density", "program": "our DFT code", "known_error": "In our tests on over 100 crystals, our DFT code's and VASP's mean charges of an element differed by 0.01 e in the median, and by about 0.3 e at most, in perchlorates, where our DFT code's match a calculation with all the electrons."}, "notes": ["Sites are numbered by element in the order of the structure's list, and are given only where an element's atoms differ by 0.05 e or more.", "A Bader charge is not an oxidation state: in a salt it's usually smaller, and in an alloy it also counts how the atoms share the space.", "Our own script averages the atoms' charges, and gives any maximum of the density on a bond between two like atoms of a non-metal or metalloid to those atoms.", "Electrons between the atoms, as in an electride, count as an atom's unless the density has a maximum there."], "values": {"mean_charges_e": {"Ca": 1.4, "Ag": -0.56, "Ga": -0.17}, "charges_of_unlike_sites_e": {"Ag1": -0.4, "Ag2": -0.38, "Ag3": -0.61, "Ag4": -0.69, "Ga1": -0.07, "Ga2": -0.24, "Ga3": -0.14}, "mean_basin_volumes_Å3": {"Ca": 14.2, "Ag": 22.9, "Ga": 20.0}}, "structure": {"origin_choice": 2, "cell": {"a": 4.52, "b": 13.522, "c": 9.168}, "sites": [["Ca", "2a", 0.25, 0.25, 0.2419], ["Ca", "4e", 0.25, 0.5482, 0.2538], ["Ag", "2b", 0.25, 0.75, 0.0676], ["Ag", "2b", 0.25, 0.75, 0.4418], ["Ag", "4e", 0.25, 0.1178, 0.9641], ["Ag", "4e", 0.25, 0.581, 0.6167], ["Ga", "2a", 0.25, 0.25, 0.744], ["Ga", "4e", 0.25, 0.1207, 0.5296], ["Ga", "4e", 0.25, 0.5825, 0.9027]], "relaxed_in": "r²SCAN", "starting_structure": "a calculated one from the Alexandria database"}, "ground_state": {"method": "r²SCAN", "program": "our DFT code", "energy_above_hull_meV_per_atom": 38, "magnetic_order": "none"}, "run_times": {"this_property": ["Our DFT code, r²SCAN single point with Bader charges (28 atoms, 162 k-points): 92 s on 16 vCPUs (Intel Xeon)."]}}